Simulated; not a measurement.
{"molecule": "MoO2I2", "what": "How diiododioxomolybdenum ionises, takes up an electron and breaks into ions, in the gas", "formula": "I2MoO2", "about": "Each species is calculated as one molecule in vacuum, in its lowest form found. Molecules are chosen to fill series, and some have never been made.", "series": ["The ions of MO2I2, in the gas", "The ions of MoO2X2, in the gas", "The ions of MoOₙI2, in the gas", "The ions of MoO2Iₙ, in the gas", "Ions by the loss of O from MO2I2, in the gas", "Ions by the loss of O from MoO2X2, in the gas", "Ions by the loss of O from MoO2Iₙ, in the gas", "Ions by the loss of I from MO2I2, in the gas", "Ions by the loss of X from MoO2X2, in the gas", "Ions by the loss of I from MoOₙI2, in the gas"], "method": {"program": "PySCF 2.15.1, with density fitting. Our own code converges most of its orbitals, by direct minimisation, moves the atoms, and does some of its sums in a faster order.", "structures": "Relaxed in ωB97X-D3(BJ) and def2-TZVP (def2-SVP on C and H past 12 atoms), with core potentials beyond Kr, and with diffuse s and p functions for an anion. Differences of its forces gave the harmonic vibrations. Hirshfeld's charges and spins rest on spherical, spin-restricted Hartree–Fock atoms in their ground configurations, with fractional fillings.", "search": "A neutral's shapes, conformers and spins were searched with the learned potential OrbMol-v2, and then with DFT. Each ion was relaxed in its likely spins, first in def2-SVP, from the neutral's structure, from forms that the potential proposed and, with up to 8 atoms, from stretched and bent ones. It's the lowest form that any start reached, even if its bonds changed. Other isomers weren't searched for, and may lie lower.", "energies": "Differences of single points on those structures, with all electrons and scalar relativity (X2C), in x2c-TZVPPall with diffuse s, p and d functions (on H, x2c-TZVPall with a diffuse s). Each electronic state is the lowest found in ωB97X-D3(BJ), and the other methods start from it. Open shells are unrestricted, and so is a singlet where that was found to lower it. The main method is ωB97M-V, whose VV10 term is added after convergence, and B2GP-PLYP is a double hybrid. Each species has the spin that is lowest in ωB97M-V, unless all three other functionals put another lower. PBE0, and r²SCAN more so, tend to spread a hole or an extra electron too widely, which makes such ions too stable. An anion counts only if it holds its electron, in ωB97M-V and at its own structure, since the energy of one that doesn't depends on the basis.", "CCSD(T)": "On BHandHLYP's determinant of the same state, in x2c-QZVPPall with diffuse s to f functions (on H, x2c-TZVPPall with diffuse s and p). The empty orbitals are cut to the natural ones with fillings over about 10⁻⁴, and MP2 adds the rest. The valence is correlated, with the outer core of groups 1 to 12 and the filled d shell of groups 13 and 14. It isn't extrapolated to a complete basis.", "shared_terms": "Every method's value includes the same spin–orbit shift, from two-component X2C with Boettger's screening, in a split-valence basis, with 30% exact and 70% non-collinear Slater exchange, whose spin part is scaled where a transition metal's spin would otherwise change. In tests that scaling itself lowered a state by up to 0.14 eV (2% of an ionisation energy), and which states had it isn't recorded. The shift can also miss much of a degenerate level's lowering, which matters most in small radicals of heavy metals. Adiabatic values and thresholds are for 0 K, with the same unscaled zero-point energies. Vertical ones have none. An affinity is positive where the anion lies below the neutral.", "neutrals_whose_search_was_refined_in_PBE0-D3(BJ)_in_dft": ["MoO2I2", "MoOI2", "MoO2I"]}, "checks_against_measurements": ["On 24 measured vertical ionisation energies of transition metals' compounds (d⁰ and d¹⁰ halides and oxides, metallocenes and two carbonyls), ωB97M-V is off by a mean of 0.22 eV (2.3%), which passes the limit of 5% that was set beforehand, as do its trends. It had no case like this one, so this counts as unchecked.", "On 23 measured adiabatic ionisation energies of transition metals' compounds (small oxides, carbonyls, Cp compounds and three monofluorides), ωB97M-V is off by a mean of 0.22 eV (2.9%), which passes the limit of 5% that was set beforehand, as do its trends. It had no case like this one, so this counts as unchecked.", "On 36 measured adiabatic electron affinities of transition metals' compounds (mostly oxides and carbonyls, with only two halides), ωB97M-V is off by a mean of 0.20 eV (9.8%), which passes the limit of 12% that was set beforehand, as do its trends. It had no case like this one, so this counts as unchecked.", "On 14 measured vertical detachment energies (two thirds of them of metal halides' closed-shell anions), ωB97M-V is off by a mean of 0.13 eV (2.7%), but that is too few to judge. It gave no value for 1 more. Its mean signed error is -2.0%, and its largest is 0.22 eV. Its differences between related molecules are 17% off, and 5 of the 5 that are clearly not zero have the right sign. The other methods' mean errors are PBE0-D3(BJ) 11.1% on 14, r²SCAN-D4 15.0% on 14, B2GP-PLYP-D3(BJ) 5.4% on 14, CCSD(T) 1.2% on 14.", "On 16 measured thresholds of dissociative ionisation (of halomethanes, three hydrides and three carbonyls), ωB97M-V is off by a mean of 0.25 eV (2.1%), which passes the limit of 3% that was set beforehand, as do its trends. It had no case like this one, so this counts as unchecked.", "Vertical affinities and the other thresholds have no check of their own."], "check_of_the_search": "120 of these molecules, of up to 25 atoms, were drawn at random and calculated again from other starts, with twice the search. Of 63 main-group ones, 59 kept their ionisation energies and adiabatic affinity within 0.05 eV (about 0.5% of an ionisation energy), and in 1 a value changed by over 0.2 eV or only one search found the ion. Of 57 with a transition metal, 54 kept their ionisation energies and adiabatic affinity within 0.05 eV (about 0.5% of an ionisation energy), and in none a value changed by over 0.2 eV or only one search found the ion.", "check_in_a_second_code": "Psi4 1.11 repeated ωB97M-V's single points for 56 small molecules drawn at random, from its own first guess and with no search for the electronic state. Of 99 adiabatic ionisation energies and affinities, 88 agree within 0.02 eV (about 0.2% of an ionisation energy, or 1% of an affinity), and 9 differ by over 0.1 eV. In 8 of those Psi4's total energies are the higher, as they would be if it stopped in a higher state. The median difference is 0.3 meV. ", "doubts": ["ωB97X-D3(BJ)'s bonds from iodine to heavy atoms are often 1 to 2% shorter than PBE0-D3(BJ)'s, and probably too short and stiff. We estimate that this lowers every method's vertical affinity and detachment energy by about 0.05 eV for each iodine, and by up to 0.3 eV (10 to 17%) in SnI4.", "Some of these results are doubtful; see the notes after them."], "ionisation": {"vertical_ionisation_energy": {"eV": {"ωB97M-V": 9.96, "PBE0-D3(BJ)": 9.79, "r²SCAN-D4": 9.72, "B2GP-PLYP-D3(BJ)": 9.84, "CCSD(T)": 9.87}, "agreement": "They agree on its sign, and span 0.24 eV (2% of ωB97M-V's).", "of_which_eV": {"spin–orbit": -0.27}}, "adiabatic_ionisation_energy": {"eV": {"ωB97M-V": 9.88, "PBE0-D3(BJ)": 9.81, "r²SCAN-D4": 9.82, "B2GP-PLYP-D3(BJ)": 9.82, "CCSD(T)": 9.9}, "agreement": "They agree on its sign, and span 0.09 eV (1% of ωB97M-V's).", "of_which_eV": {"zero-point": -0.01, "spin–orbit": -0.1}}, "the_ion's_relaxation_from_the_neutral's_structure_in_ωB97M-V_eV": -0.25, "the_orbital_that_is_emptied_in_ωB97M-V": {"percent_on": {"I 5p": 96}, "rms_radius_Å": 2.5, "without_that_electron_it_is_a": "doublet"}}, "attachment": {"vertical_electron_affinity": {"eV": {"ωB97M-V": 2.55, "PBE0-D3(BJ)": 2.32, "r²SCAN-D4": 2.07, "B2GP-PLYP-D3(BJ)": 1.96, "CCSD(T)": 2.21}, "agreement": "They agree on its sign, and span 0.59 eV (23% of ωB97M-V's).", "of_which_eV": {"spin–orbit": -0.03}}, "adiabatic_electron_affinity": {"eV": {"ωB97M-V": 3.09, "PBE0-D3(BJ)": 2.85, "r²SCAN-D4": 2.66, "B2GP-PLYP-D3(BJ)": 2.57, "CCSD(T)": 2.82}, "agreement": "They agree on its sign, and span 0.52 eV (17% of ωB97M-V's).", "of_which_eV": {"zero-point": 0.03, "spin–orbit": -0.02}}, "anion's_vertical_detachment_energy": {"eV": {"ωB97M-V": 3.39, "PBE0-D3(BJ)": 3.11, "r²SCAN-D4": 2.84, "B2GP-PLYP-D3(BJ)": 2.69, "CCSD(T)": 2.97}, "agreement": "They agree on its sign, and span 0.70 eV (21% of ωB97M-V's).", "of_which_eV": {"spin–orbit": -0.04}}, "the_ion's_relaxation_from_the_neutral's_structure_in_ωB97M-V_eV": -0.51, "the_extra_electron's_orbital_in_the_relaxed_anion_in_ωB97M-V": {"percent_on": {"Mo 4d": 58, "I 5p": 20, "O 2p": 16, "beyond the free atoms' filled and partly filled shells": 5}, "rms_radius_Å": 1.9, "without_that_electron_it_is_a": "singlet"}}, "breaking": {"a_threshold_is": "The least energy that an electron has to bring, for two parts at rest in their lowest forms. An ion can appear later than that, since no barrier or rate of breaking is calculated, and attachment happens only at the molecule's resonances, which aren't calculated either. A negative threshold means that the step gives out energy. To break a bond into neutrals or an ion pair, an electron usually has to excite the molecule first, which can take several eV more than the energy given. Only the breaks that are listed were calculated, and another, such as one within a ligand or the loss of H2 or HX, may need less.", "breaks": [{"parts": [{"species": "MoOI2", "name": "diiodooxomolybdenum", "spins": {"MoOI2": "triplet", "MoOI2⁺": "doublet", "MoOI2⁻": "doublet"}, "in_ωB97M-V_eV": {"adiabatic ionisation energy": 8.85, "adiabatic electron affinity": 2.49}}, {"species": "O", "name": "oxygen atom", "spins": {"O": "triplet", "O⁺": "quartet", "O⁻": "doublet"}, "in_ωB97M-V_eV": {"adiabatic ionisation energy": 13.79, "adiabatic electron affinity": 1.47}}], "thresholds": [{"bond dissociation energy at 0 K": "MoO2I2 → MoOI2 + O", "eV": {"ωB97M-V": 5.67, "PBE0-D3(BJ)": 5.8, "r²SCAN-D4": 6.34, "B2GP-PLYP-D3(BJ)": 6.42, "CCSD(T)": 6.13}, "agreement": "They agree on its sign, and span 0.75 eV (13% of ωB97M-V's).", "of_which_eV": {"zero-point": -0.11, "spin–orbit": 0.01}}, {"dissociative ionisation": "e⁻ + MoO2I2 → MoOI2⁺ + O + 2 e⁻", "eV": {"ωB97M-V": 14.52, "PBE0-D3(BJ)": 14.4, "r²SCAN-D4": 14.72, "B2GP-PLYP-D3(BJ)": 14.7, "CCSD(T)": 14.66}, "agreement": "They agree on its sign, and span 0.32 eV (2% of ωB97M-V's).", "of_which_eV": {"zero-point": -0.09, "spin–orbit": -0.04}, "dissociation_energy_of_MoO2I2⁺_into_these_in_ωB97M-V_eV": 4.64}, {"dissociative ionisation": "e⁻ + MoO2I2 → MoOI2 + O⁺ + 2 e⁻", "eV": {"ωB97M-V": 19.46, "PBE0-D3(BJ)": 19.63, "r²SCAN-D4": 20.02, "B2GP-PLYP-D3(BJ)": 20.07, "CCSD(T)": 19.63}, "agreement": "They agree on its sign, and span 0.61 eV (3% of ωB97M-V's).", "of_which_eV": {"zero-point": -0.11, "spin–orbit": 0.01}, "dissociation_energy_of_MoO2I2⁺_into_these_in_ωB97M-V_eV": 9.58}, {"dissociative attachment": "e⁻ + MoO2I2 → MoOI2⁻ + O", "eV": {"ωB97M-V": 3.18, "PBE0-D3(BJ)": 3.61, "r²SCAN-D4": 4.24, "B2GP-PLYP-D3(BJ)": 4.17, "CCSD(T)": 3.76}, "agreement": "They agree on its sign, and span 1.06 eV (33% of ωB97M-V's).", "of_which_eV": {"zero-point": -0.12, "spin–orbit": 0.01}, "dissociation_energy_of_MoO2I2⁻_into_these_in_ωB97M-V_eV": 6.27}, {"dissociative attachment": "e⁻ + MoO2I2 → MoOI2 + O⁻", "eV": {"ωB97M-V": 4.2, "PBE0-D3(BJ)": 4.43, "r²SCAN-D4": 4.85, "B2GP-PLYP-D3(BJ)": 5.05, "CCSD(T)": 4.73}, "agreement": "They agree on its sign, and span 0.85 eV (20% of ωB97M-V's).", "of_which_eV": {"zero-point": -0.11, "spin–orbit": 0.01}, "dissociation_energy_of_MoO2I2⁻_into_these_in_ωB97M-V_eV": 7.29}, {"ion pair": "e⁻ + MoO2I2 → MoOI2⁺ + O⁻ + e⁻", "eV": {"ωB97M-V": 13.05, "PBE0-D3(BJ)": 13.04, "r²SCAN-D4": 13.23, "B2GP-PLYP-D3(BJ)": 13.32, "CCSD(T)": 13.26}, "agreement": "They agree on its sign, and span 0.28 eV (2% of ωB97M-V's).", "of_which_eV": {"zero-point": -0.09, "spin–orbit": -0.04}}]}, {"parts": [{"species": "MoO2I", "name": "iododioxomolybdenum", "spins": {"MoO2I": "doublet", "MoO2I⁺": "singlet", "MoO2I⁻": "triplet"}, "in_ωB97M-V_eV": {"adiabatic ionisation energy": 9.12, "adiabatic electron affinity": 2.81}}, {"species": "I", "name": "iodine atom", "spins": {"I": "doublet", "I⁺": "triplet", "I⁻": "singlet"}, "in_ωB97M-V_eV": {"adiabatic ionisation energy": 10.32, "adiabatic electron affinity": 2.92}}], "thresholds": [{"bond dissociation energy at 0 K": "MoO2I2 → MoO2I + I", "eV": {"ωB97M-V": 2.66, "PBE0-D3(BJ)": 2.93, "r²SCAN-D4": 3.04, "B2GP-PLYP-D3(BJ)": 3.2, "CCSD(T)": 2.87}, "agreement": "They agree on its sign, and span 0.54 eV (20% of ωB97M-V's).", "of_which_eV": {"zero-point": -0.05, "spin–orbit": -0.28}}, {"dissociative ionisation": "e⁻ + MoO2I2 → MoO2I⁺ + I + 2 e⁻", "eV": {"ωB97M-V": 11.78, "PBE0-D3(BJ)": 11.9, "r²SCAN-D4": 11.89, "B2GP-PLYP-D3(BJ)": 11.86, "CCSD(T)": 11.78}, "agreement": "They agree on its sign, and span 0.12 eV (1% of ωB97M-V's).", "of_which_eV": {"zero-point": -0.02, "spin–orbit": -0.3}, "dissociation_energy_of_MoO2I2⁺_into_these_in_ωB97M-V_eV": 1.9}, {"dissociative ionisation": "e⁻ + MoO2I2 → MoO2I + I⁺ + 2 e⁻", "eV": {"ωB97M-V": 12.98, "PBE0-D3(BJ)": 13.29, "r²SCAN-D4": 13.42, "B2GP-PLYP-D3(BJ)": 13.47, "CCSD(T)": 13.12}, "agreement": "They agree on its sign, and span 0.49 eV (4% of ωB97M-V's).", "of_which_eV": {"zero-point": -0.05, "spin–orbit": -0.49}, "dissociation_energy_of_MoO2I2⁺_into_these_in_ωB97M-V_eV": 3.1}, {"dissociative attachment": "e⁻ + MoO2I2 → MoO2I⁻ + I", "eV": {"ωB97M-V": -0.15, "PBE0-D3(BJ)": 0.25, "r²SCAN-D4": 0.51, "B2GP-PLYP-D3(BJ)": 0.75, "CCSD(T)": 0.27}, "agreement": "They disagree on its sign, and span 0.90 eV (600% of ωB97M-V's).", "of_which_eV": {"zero-point": -0.07, "spin–orbit": -0.27}, "dissociation_energy_of_MoO2I2⁻_into_these_in_ωB97M-V_eV": 2.94}, {"dissociative attachment": "e⁻ + MoO2I2 → MoO2I + I⁻", "eV": {"ωB97M-V": -0.27, "PBE0-D3(BJ)": -0.04, "r²SCAN-D4": 0.03, "B2GP-PLYP-D3(BJ)": 0.29, "CCSD(T)": -0.07}, "agreement": "They disagree on its sign, and span 0.56 eV (207% of ωB97M-V's).", "of_which_eV": {"zero-point": -0.05, "spin–orbit": 0.03}, "dissociation_energy_of_MoO2I2⁻_into_these_in_ωB97M-V_eV": 2.82}, {"ion pair": "e⁻ + MoO2I2 → MoO2I⁺ + I⁻ + e⁻", "eV": {"ωB97M-V": 8.85, "PBE0-D3(BJ)": 8.93, "r²SCAN-D4": 8.88, "B2GP-PLYP-D3(BJ)": 8.94, "CCSD(T)": 8.84}, "agreement": "They agree on its sign, and span 0.10 eV (1% of ωB97M-V's).", "of_which_eV": {"zero-point": -0.02, "spin–orbit": 0.01}}]}], "notes": ["In ωB97M-V the lowest dissociative ionisation here is e⁻ + MoO2I2 → MoO2I⁺ + I + 2 e⁻, at 11.78 eV. It's the lowest in the other methods too.", "In ωB97M-V the lowest dissociative attachment here is e⁻ + MoO2I2 → MoO2I + I⁻, at -0.27 eV. It's the lowest in the other methods too."]}, "structures": [{"species": "MoO2I2", "spin": "singlet", "in_ωB97X-D3(BJ)": {"parts": [{"part": "Mo", "count": 1, "Hirshfeld_charge_e": 0.75}, {"part": "O", "count": 2, "distances_Å": {"Mo–O": 1.658}, "Hirshfeld_charge_e": -0.3}, {"part": "I", "count": 2, "distances_Å": {"Mo–I": 2.57}, "Hirshfeld_charge_e": -0.08}], "angles_degrees": {"I–Mo–I": [111], "I–Mo–O": [109, 110], "O–Mo–O": [107]}, "zero_point_energy_eV": 0.229, "harmonic_wavenumbers_cm⁻¹": "62 146 186 193 225 328 392 1063 1103", "atoms_Å": "Mo 0.000 0.000 0.000; O 1.226 -0.881 -0.684; O 0.527 1.566 0.130; I -0.521 -0.921 2.342; I -2.070 -0.082 -1.521"}}, {"species": "MoO2I2⁺", "spin": "doublet", "⟨S²⟩_in_ωB97M-V": 0.78, "starts_relaxed": {"by the learned potential": 22, "by DFT": 9}, "in_ωB97X-D3(BJ)": {"parts": [{"part": "Mo", "count": 1, "Hirshfeld_charge_e": 0.88, "Hirshfeld_spin": -0.04}, {"part": "O", "count": 2, "distances_Å": {"Mo–O": 1.644}, "Hirshfeld_charge_e": -0.22, "Hirshfeld_spin": 0.0}, {"part": "I", "count": 2, "distances_Å": {"Mo–I": 2.609}, "Hirshfeld_charge_e": 0.28, "Hirshfeld_spin": 0.53}], "angles_degrees": {"I–Mo–I": [80], "I–Mo–O": [116, 117], "O–Mo–O": [109]}, "zero_point_energy_eV": 0.222, "harmonic_wavenumbers_cm⁻¹": "70 128 130 138 233 255 404 1096 1130", "atoms_Å": "Mo 0.000 0.000 0.000; O 1.179 -0.894 -0.716; O 0.520 1.554 0.119; I -1.109 -1.013 2.133; I -2.428 -0.357 -0.884"}}, {"species": "MoO2I2⁻", "spin": "doublet", "⟨S²⟩_in_ωB97M-V": 0.76, "starts_relaxed": {"by the learned potential": 22, "by DFT": 9}, "in_ωB97X-D3(BJ)": {"parts": [{"part": "Mo", "count": 1, "Hirshfeld_charge_e": 0.56, "Hirshfeld_spin": 0.77}, {"part": "O", "count": 2, "distances_Å": {"Mo–O": 1.696}, "Hirshfeld_charge_e": -0.44, "Hirshfeld_spin": 0.03}, {"part": "I", "count": 2, "distances_Å": {"Mo–I": 2.669}, "Hirshfeld_charge_e": -0.34, "Hirshfeld_spin": 0.08}], "angles_degrees": {"I–Mo–I": [97], "I–Mo–O": [110], "O–Mo–O": [117]}, "zero_point_energy_eV": 0.204, "harmonic_wavenumbers_cm⁻¹": "56 136 141 146 193 266 354 968 1031", "atoms_Å": "Mo 0.000 0.000 0.000; O 1.048 -1.160 -0.657; O 0.582 1.588 0.122; I -0.920 -0.822 2.366; I -2.329 -0.026 -1.304"}}], "notes_on_the_results": {"doubts": ["ωB97M-V is 0.58 eV from CCSD(T) for e⁻ + MoO2I2 → MoOI2⁻ + O (and over 0.35 eV for the anion's vertical detachment energy and 3 more thresholds), so the main value is unsure.", "CCSD(T) is unsure, since its triples move it by 0.92 eV for e⁻ + MoO2I2 → MoOI2 + O⁺ + 2 e⁻ (and over 0.6 eV for 3 more thresholds).", "The spin–orbit shift, which is only rough for a transition metal's ions, is 0.49 eV for e⁻ + MoO2I2 → MoO2I + I⁺ + 2 e⁻."]}, "run_times": ["ωB97X-D3(BJ) relaxations of a neutral species, with its vibrations, and its single points in four functionals and with spin–orbit coupling, and its ions at that structure, its Hartree–Fock orbitals and its dipole in small fields, in PySCF, 2 runs (4 to 5 atoms): 825 to 1,107 s each on 8 vCPUs (AMD EPYC, Intel Xeon).", "CCSD(T) in a quadruple-zeta basis, in PySCF, 18 runs (4 to 5 atoms): 85 to 2,421 s each on 16 vCPUs (AMD EPYC, Intel Xeon).", "search over the ions' shapes, conformers and spins, with the learned potential OrbMol-v2, 3 runs (4 to 5 atoms): 20 to 27 s each on 4 vCPUs (Intel Xeon).", "ωB97X-D3(BJ) relaxations of a cation, with its vibrations, and its single points in four functionals and with spin–orbit coupling, in PySCF, 2 runs (4 to 5 atoms): 557 to 850 s each on 8 vCPUs (Intel Xeon).", "ωB97X-D3(BJ) relaxations of an anion, with its vibrations, and its single points in four functionals and with spin–orbit coupling, in PySCF, 2 runs (4 to 5 atoms): 917 to 1,171 s each on 8 vCPUs (AMD EPYC).", "ωB97X-D3(BJ) relaxations of a neutral species, with its vibrations, and its single points in four functionals and with spin–orbit coupling, and its ions at that structure, its Hartree–Fock orbitals and its dipole in small fields, in PySCF, 3 runs (1 to 4 atoms): 36 to 738 s each on 4 vCPUs (AMD EPYC).", "CCSD(T) in a quadruple-zeta basis, in PySCF, 6 runs (1 atoms): 5 to 45 s each on 4 vCPUs (AMD EPYC).", "ωB97X-D3(BJ) relaxations of a cation, with its vibrations, and its single points in four functionals and with spin–orbit coupling, in PySCF, 3 runs (1 to 4 atoms): 7 to 505 s each on 4 vCPUs (AMD EPYC, Intel Xeon).", "ωB97X-D3(BJ) relaxations of an anion, with its vibrations, and its single points in four functionals and with spin–orbit coupling, in PySCF, 3 runs (1 to 4 atoms): 10 to 1,363 s each on 4 vCPUs (AMD EPYC)."]}